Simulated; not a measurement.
{"formula": "C9H21P", "space_group": "P-1", "property": "relaxed structure and formation energy", "method": {"name": "r²SCAN+rVV10", "program": "dft", "known_error": "On molecular and organic crystals with hydrogen in our tests, none with a Hubbard U, it put 14 formation energies 0.1 eV per atom below their measured enthalpies, and made volumes 5% too small, on average. Its competing phases and elements may have used any of our builds. Put on one zero, their energies agreed within 0.13 meV per atom in nine of ten, but about one magnetic run in fifty ended in another state."}, "notes": ["The hull is built from a list of measured and predicted phases of these elements, in the same method. Most of those were relaxed by a learned potential and then loosely by DFT, which in a few left the potential's cell as it was.", "The formation energy leaves out zero-point energy, which matters with so much hydrogen.", "The cohesive energy is relative to free atoms, and not to free molecules.", "An organic compound can lie far above the hull and still keep, since its bonds change only over high barriers.", "The groups are judged by their atoms' distances, and leave out bonds to metals.", "A label such as C1 counts that element's sites, in the structure's order.", "Our list of phases has no other structure of this formula, so none was compared.", "In a crystal of molecules, the gap in r²SCAN+rVV10 was typically 35 to 45% narrower than by G₀W₀ in our tests."], "structure": {"cell": {"a": 5.468, "b": 7.825, "c": 11.693, "alpha": 95.89, "beta": 94.71, "gamma": 93.36}, "sites": [["C", "2i", 0.0079, 0.0949, 0.2414], ["C", "2i", 0.0288, 0.5384, 0.7519], ["C", "2i", 0.2216, 0.3258, 0.4367], ["C", "2i", 0.2255, 0.3823, 0.9109], ["C", "2i", 0.2385, 0.5419, 0.8469], ["C", "2i", 0.2491, 0.1015, 0.1844], ["C", "2i", 0.2559, 0.1855, 0.517], ["C", "2i", 0.2821, 0.9336, 0.1106], ["C", "2i", 0.4727, 0.2291, 0.6078], ["H", "2i", -0.0003, -0.0153, 0.2921], ["H", "2i", 0.0269, 0.4191, 0.6936], ["H", "2i", 0.0557, 0.3728, 0.9535], ["H", "2i", 0.0864, 0.1637, 0.559], ["H", "2i", 0.1484, 0.9298, 0.8245], ["H", "2i", 0.1494, 0.4636, 0.2112], ["H", "2i", 0.1392, 0.9101, 0.0386], ["H", "2i", 0.2057, 0.4498, 0.4879], ["H", "2i", 0.2356, 0.6579, 0.9078], ["H", "2i", 0.228, 0.2658, 0.8509], ["H", "2i", 0.2549, 0.2079, 0.1305], ["H", "2i", 0.2826, 0.0634, 0.4665], ["H", "2i", 0.2698, 0.8238, 0.161], ["H", "2i", 0.3798, 0.3826, 0.9764], ["H", "2i", 0.3843, 0.3419, 0.389], ["H", "2i", 0.4041, 0.129, 0.2505], ["H", "2i", 0.4146, 0.5532, 0.8088], ["H", "2i", 0.3564, 0.7546, 0.4335], ["H", "2i", 0.4604, 0.9352, 0.0749], ["H", "2i", 0.4501, 0.3495, 0.661], ["H", "2i", 0.4913, 0.1272, 0.6645], ["P", "2i", 0.0636, 0.7163, 0.6607]], "relaxed_in": "r²SCAN+rVV10", "before_relaxation": {"source": "a measured one from the Crystallography Open Database", "space_group": "P-1", "cell": {"a": 5.579, "b": 8.014, "c": 12.014, "alpha": 95.72, "beta": 95.72, "gamma": 92.54}, "sites": [["C", "2i", 0.0105, 0.1008, 0.2434], ["C", "2i", 0.0289, 0.5412, 0.7498], ["C", "2i", 0.2163, 0.3241, 0.4351], ["C", "2i", 0.2201, 0.386, 0.9064], ["C", "2i", 0.2323, 0.5424, 0.8449], ["C", "2i", 0.2456, 0.1077, 0.1885], ["C", "2i", 0.2498, 0.1903, 0.5162], ["C", "2i", 0.2812, 0.9455, 0.1163], ["C", "2i", 0.4681, 0.2296, 0.6023], ["H", "2i", 0.014, 0.006, 0.285], ["H", "2i", 0.029, 0.44, 0.703], ["H", "2i", 0.069, 0.384, 0.94], ["H", "2i", 0.11, 0.176, 0.553], ["H", "2i", 0.121, 0.922, 0.813], ["H", "2i", 0.132, 0.459, 0.223], ["H", "2i", 0.162, 0.926, 0.056], ["H", "2i", 0.2, 0.427, 0.475], ["H", "2i", 0.219, 0.638, 0.895], ["H", "2i", 0.224, 0.288, 0.853], ["H", "2i", 0.25, 0.202, 0.146], ["H", "2i", 0.261, 0.082, 0.476], ["H", "2i", 0.268, 0.851, 0.159], ["H", "2i", 0.34, 0.392, 0.967], ["H", "2i", 0.362, 0.333, 0.395], ["H", "2i", 0.379, 0.132, 0.247], ["H", "2i", 0.384, 0.551, 0.815], ["H", "2i", 0.391, 0.759, 0.433], ["H", "2i", 0.428, 0.945, 0.083], ["H", "2i", 0.454, 0.336, 0.643], ["H", "2i", 0.488, 0.151, 0.65], ["P", "2i", 0.0625, 0.7157, 0.6621]]}}, "values": {"formation_energy_eV_per_atom": -0.173, "energy_above_hull_meV_per_atom": 45, "cohesive_energy_eV_per_atom": 4.11, "band_gap_eV": 4.73, "gap_is_direct": false, "least_direct_gap_eV": 4.96, "density_g_per_cm3": 1.08, "volume_Å3_per_atom": 7.98, "magnetic_order": "none", "covalent_groups_of_non_metals_per_formula_unit": {"C9H21P": 1}, "dimensions_of_bonding": 0, "is_polar": false, "nearest_neighbours_Å": {"C–H": 1.09, "C–P": 1.85}, "neighbours": {"C1, C2 and C3": "2 H at 1.10 Å (105 to 106° apart), 1 C at 1.53 Å and 1 P at 1.85 Å (C–C–P 112 to 119°)", "C4, C8 and C9": "3 H at 1.09 Å and 1 C at 1.52 Å", "C5, C6 and C7": "2 H at 1.09 to 1.10 Å (106° apart) and 2 C at 1.52 to 1.53 Å (C–C–C 112 to 113°)", "H1, H2, H3, H4, H5, H6, H7, H8, H9, H10, H11, H12, H13, H14, H15, H16, H17, H18, H19, H20 and H21": "1 C at 1.09 to 1.10 Å", "P": "3 C at 1.85 Å"}, "lowest_mixture_of_other_formulas": [{"formula": "CH4", "space_group": "I-43m", "share_of_atoms": 0.847, "formation_energy_eV_per_atom": -0.258, "structure_is_from": "the Materials Project"}, {"formula": "C", "share_of_atoms": 0.121}, {"formula": "P", "share_of_atoms": 0.032}], "energy_above_that_mixture_meV_per_atom": 45}, "measured": ["Measured at 102 K: a = 5.579 Å, b = 8.014 Å, c = 12.014 Å, α = 95.72°, β = 95.72° and γ = 92.54° (Acta Crystallographica C, 1996; COD 2005130). The relaxed volume is 6.8% smaller. In the measured cell, the relaxed fractional coordinates put every atom but H within 0.12 Å of its measured place, and every H within 0.28 Å. A measured place of H is often rough, above all where it was found with X-rays, which hardly see H and put it too near the atom that it is bonded to."], "notes_on_the_results": {"notes": ["DFT reaches this structure both by itself and after a learned potential has taken the relaxation's first steps. No distortion of lower symmetry was looked for, except any that an order of spins or orbitals brings, so the crystal may be unstable against one.", "Its volume ends 7% smaller than in the measured structure from which it began. The calculation leaves out thermal and zero-point expansion.", "The strongest bonds, judged by their lengths, form separate C₉H₂₁P groups, and the shortest contact between those is H–H at 2.17 Å. Between atoms other than H it is C–C at 3.58 Å.", "The formation energy is relative to graphite, H₂ molecules and black P (measured enthalpies usually start from red P or else from white P, which lies higher).", "No moments survive from a start with parallel spins.", "The band gap is indirect, from the zone-boundary point k = (0.5, 0, 0) to a point near k = (0.17, 0.46, −0.28). The least direct gap lies at a point near k = (−0.35, 0.51, 0.23). Here k is in the reciprocal axes of the conventional cell."]}, "run_times": {"relaxation_and_ground_state": ["The learned potential PET-MAD, first guess at the structure, which DFT may not use (62 atoms): 39 s on 4 vCPUs (AMD EPYC).", "r²SCAN+rVV10 single point, 2 runs (62 atoms, spin-polarised): 9 s (18 k-points) and 14 s (20 k-points) on 16 vCPUs (AMD EPYC).", "r²SCAN+rVV10 relaxation, 4 runs (62 atoms): from 11 s (18 k-points, 5 steps) to 22 s (80 k-points, 2 steps) on 16 vCPUs (AMD EPYC), summing to 66 s.", "r²SCAN+rVV10 single point with band energies, 3 runs (62 atoms, 20 k-points): from 8 s (bands at 15 k-points) to 32 s (bands at 107 k-points) on 16 vCPUs, summing to 54 s.", "Together these used 41 vCPU-minutes."]}}